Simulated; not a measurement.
{"formula": "CsPrCr2O8", "space_group": "P-3m1", "property": "effective masses", "method": {"name": "r²SCAN without spin–orbit coupling or phonons, as the bare bands' conductivity masses, averaged over each edge's carriers at 300 K", "program": "Our DFT code and BoltzTraP2 26.3.1"}, "notes": ["A carrier's mass is the harmonic mean over directions.", "The distance to the next band is the least at one k-point, among the states within 0.1 eV of the edge.", "Real 4f levels, which are left out, can lie within the gap, and then take the place of a band edge.", "The remaining notes are on the crystal's structure and ground state.", "Pr is calculated as trivalent, with its 4f electrons held in the core, so their moment and levels are left out. Its PAW file is pslibrary's, regenerated with an added f projector that was set by agreement with VASP.", "Pr's filled 4f level can really lie above the anions' bands, and narrow the gap greatly.", "The gap in r²SCAN is usually too narrow, unless a real 4f level lies inside it."], "caution": "Some of these results are doubtful; see the notes after them.", "values": {"electron_mass_mₑ": 2.0, "electron_masses_by_direction_mₑ": {"in the ab plane": 1.5, "along c": 4.8}, "electron_density_of_states_mass_mₑ": 3.0, "effective_density_of_conduction_states_at_300_K_per_cm3": 1.3e+20, "conduction_bottom_at": "Γ", "distance_to_the_next_conduction_band_eV": 0.0, "hole_mass_mₑ": 5.1, "hole_masses_by_direction_mₑ": {"in the ab plane": 3.7, "along c": 24}, "hole_density_of_states_mass_mₑ": 7.3, "effective_density_of_valence_states_at_300_K_per_cm3": 5e+20, "valence_top_at": "Γ", "distance_to_the_next_valence_band_eV": 0.02}, "structure": {"cell": {"a": 5.883, "c": 8.387}, "sites": [["Cs", "1a", 0, 0, 0], ["Pr", "1b", 0, 0, 0.5], ["Cr", "2d", "1/3", "2/3", 0.2559], ["O", "2d", "1/3", "2/3", 0.0656], ["O", "6i", 0.1801, 0.8199, 0.3209]], "relaxed_in": "r²SCAN", "starting_structure": "a calculated one from the Alexandria database"}, "ground_state": {"method": "r²SCAN", "program": "our DFT code", "energy_above_hull_meV_per_atom": 1, "magnetic_order_without_4f_moments": "none"}, "notes_on_the_results": {"notes": ["Two bands meet at the conduction bottom, to within 5 meV."], "on_the_method": {"known_error": "We have no test on bands as narrow as its holes', whose masses depend strongly on the functional, and whose real carriers often hop as small polarons."}}, "run_times": {"this_property": ["Our DFT code, r²SCAN single point with band energies, 2 runs (12 atoms, 36 k-points): 14 s (bands at 31 k-points) and 15 s (bands at 55 k-points) on 4 vCPUs (Intel Xeon).", "Our DFT code, r²SCAN single point with band energies, 3 runs (12 atoms, 36 k-points): from 9 s to 54 s (both of those: bands at 320 k-points) on 16 vCPUs, summing to 79 s.", "BoltzTraP2, band interpolation and Boltzmann transport (12 atoms, 10 bands, 223 irreducible k-points): 7 s on 4 vCPUs (AMD EPYC).", "Together these used 23 vCPU-minutes."]}}